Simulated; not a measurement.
{"material": "amorphous In₃₉Sn₃₉Ga₂₂ oxide", "nominal_atomic_percent": {"Ga": 8.16, "In": 14.47, "O": 62.89, "Sn": 14.47}, "how_its_cells_were_made": "The learned potential PET-MAD-S 1.6 cooled 6 melts of about 97 atoms (starting temperature 3600 to 4200 K) at 79 to 91 K/ps, with its pressure corrected to DFT's, to 45% of their starting temperature, and then to 300 K in a few ps. VASP, in r²SCAN+rVV10 without spin, then relaxed each glass's atoms and volume at 0 K. Springs kept the hot anions from pairing. So fast a quench leaves more disorder than a real glass has, and the composition may really crystallise or unmix.", "cell": "Number 4 of 6. One cell's values scatter about the glass's.", "atoms_in_the_cell": {"Ga": 8, "In": 14, "O": 61, "Sn": 14}, "structure": {"method": "A learned potential's quench, last relaxed in r²SCAN+rVV10 by our DFT code.", "cubic_cell_side_angstrom": 10.726, "positions_angstrom": {"Ga": [[8.1, 3.31, 2.11], [6.28, 6.48, 6.07], [3.1, 9.3, 9.07], [9.19, 2.43, 7.36], [1.8, 1.88, 2.33], [2.02, 6.52, 3.4], [3.87, 7.85, 0.96], [9.76, 0.73, 3.47]], "In": [[3.69, 4.7, 5.14], [5.36, 4.05, 8.02], [6.4, 5.77, 0.22], [1.81, 2.95, 7.43], [6.74, 6.66, 3.11], [0.79, 0.24, 9.85], [6.44, 8.49, 8.95], [9.84, 5.8, 2.06], [9.42, 9.0, 7.86], [0.63, 6.35, 6.34], [6.52, 0.81, 2.42], [10.59, 3.74, 4.74], [2.88, 4.58, 10.35], [8.9, 8.61, 0.88]], "O": [[3.27, 2.25, 3.51], [0.55, 5.35, 3.47], [10.15, 9.91, 2.41], [2.49, 6.74, 5.23], [2.99, 0.45, 9.2], [5.86, 5.38, 4.5], [6.09, 3.01, 3.07], [5.08, 8.03, 5.68], [9.28, 3.79, 8.68], [7.52, 10.2, 1.18], [9.73, 5.14, 6.37], [5.46, 2.07, 8.73], [3.35, 3.89, 8.49], [5.25, 0.13, 6.4], [7.4, 7.61, 4.89], [4.81, 4.38, 0.46], [9.31, 9.76, 9.86], [8.59, 4.09, 3.97], [4.46, 8.12, 8.51], [7.64, 2.11, 6.25], [1.9, 6.71, 7.95], [7.04, 4.68, 6.66], [1.83, 0.25, 1.47], [9.78, 3.87, 1.32], [5.41, 7.09, 1.59], [9.9, 6.97, 8.63], [6.87, 4.96, 9.16], [5.33, 10.66, 3.88], [10.65, 2.32, 6.35], [7.31, 7.15, 7.54], [2.56, 1.35, 6.35], [2.44, 3.15, 1.16], [0.6, 7.96, 3.73], [0.99, 2.29, 9.19], [8.41, 1.27, 8.55], [7.46, 9.73, 7.15], [0.15, 10.53, 7.79], [8.29, 1.69, 3.11], [4.93, 2.95, 5.66], [4.77, 1.48, 1.29], [6.34, 10.57, 9.47], [1.45, 8.95, 9.84], [1.73, 4.31, 5.85], [10.55, 7.25, 0.74], [7.46, 7.53, 10.44], [2.43, 10.35, 4.41], [7.98, 10.02, 4.17], [2.73, 7.99, 2.4], [7.61, 5.18, 1.8], [3.4, 5.09, 3.12], [10.42, 10.45, 4.92], [4.19, 9.42, 0.03], [2.56, 9.26, 7.11], [7.38, 2.28, 0.66], [10.1, 1.4, 0.23], [0.34, 2.08, 3.4], [10.11, 8.07, 6.11], [2.83, 6.67, 10.66], [0.83, 4.96, 10.06], [8.7, 7.49, 2.7], [4.6, 5.75, 6.83]], "Sn": [[9.43, 8.62, 4.29], [6.64, 0.89, 7.62], [8.24, 0.72, 10.5], [4.02, 1.06, 4.99], [1.28, 10.53, 6.15], [8.49, 5.56, 7.97], [6.87, 3.57, 4.94], [4.65, 0.74, 10.23], [6.41, 9.49, 5.28], [10.43, 3.32, 10.28], [4.29, 3.42, 2.14], [1.46, 9.52, 2.8], [3.49, 7.5, 6.84], [0.92, 6.99, 9.78]]}}, "density": {"method": "The volume that VASP's r²SCAN+rVV10 gave after the learned potential's quench.", "known_error": "It was 4% from the measured density (root mean square) in 45 oxide glasses and dense films.", "g_per_cm3": 6.46}, "thermal_conductivity": {"method": "Calculated by the harmonic theory of Allen and Feldman, in r²SCAN+rVV10 without spin, by our plane-wave PAW DFT code. That relaxed the cell's atoms again at its volume, to 0.003 eV/Å, and found its force constants by perturbation theory, at 500 eV and Γ. They were interpolated to 4×4×4 wavevectors, with the long-ranged forces of the Born charges. A mode's diffusivity sums its couplings to the others by the heat flux, and we gave that sum's delta function a Gaussian's standard deviation of 1.1 meV, which is four spacings of the lower half of the modes. The modes have Bose–Einstein statistics, and the structure is frozen at every temperature. Anharmonicity, the long free paths of sound waves, any electrons' heat and a film's interfaces are left out.", "known_error": "It usually reads low, and it failed its check on films. For about 55 bulk oxide glasses at room temperature, it gave a median 0.8 of the measured value, and 0.65 to 1.1 for eight in ten. About a quarter of those were measured as diffusivities, which we multiplied by our own heat capacities. For 19 oxide and nitride films the median was 0.8 too, but that range was 0.5 to 1.6, and it predicted the changes between one laboratory's films no better than assuming none. In–Zn and In–Ga–Zn oxides read 0.45 to 0.75, and no oxide of Hf or Zr could be checked. Other temperatures are nearly unchecked, and the cold values can be much lower still, as Si₃N₄'s was at 100 K.", "at_300_k_w_per_m_k": 0.809, "along_x_y_and_z_at_300_k_w_per_m_k": [0.834, 0.84, 0.752], "by_temperature_w_per_m_k": {"100 K": 0.444, "150 K": 0.589, "200 K": 0.689, "250 K": 0.759, "300 K": 0.809, "400 K": 0.869, "500 K": 0.902, "600 K": 0.922}}, "dielectric_response": {"method": "Perturbation theory in r²SCAN+rVV10 by our DFT code, on a shifted 2×2×2 mesh, with the ions' part from the harmonic modes at Γ. One soft mode can dominate that part in a cell.", "known_error": "These weren't themselves checked against measurements. In 356 oxide cells both constants were a median 2% above those of a method in VASP, whose static constant erred by about 25% against measured oxides. That one was 1.6 to 1.8 times too high for five of nine films with much La or Zr, and only 0.4 to 0.6 of the four highest measured constants, those of Nb₂O₅, SrTa₂O₆, LaLuO₃ and a bismuth borate.", "electronic_dielectric_constant": 4.21, "static_dielectric_constant": 13.8, "mean_born_charges_e": {"Ga": 3.06, "In": 3.31, "O": -2.09, "Sn": 4.07}}, "run_times": ["r²SCAN+rVV10 relaxation, perturbation theory with a field and Allen–Feldman sums in our DFT code (97 atoms): 498 s on 16 vCPUs (AMD EPYC)."]}